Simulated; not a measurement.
{"formula": "SrLa2Ge6", "space_group": "P6/mmm", "property": "Bader charges", "method": {"name": "r²SCAN, with Bader's analysis of the density", "program": "our DFT code", "known_error": "In our tests on over 100 crystals, our DFT code's and VASP's mean charges of an element differed by 0.01 e in the median, and by about 0.3 e at most, in perchlorates, where our DFT code's match a calculation with all the electrons."}, "notes": ["A Bader charge is not an oxidation state: in a salt it's usually smaller, and in an alloy it also counts how the atoms share the space.", "Our own script averages the atoms' charges, and gives any maximum of the density on a bond between two like atoms of a non-metal or metalloid to those atoms.", "Electrons between the atoms, as in an electride, count as an atom's unless the density has a maximum there."], "structure": {"cell": {"a": 7.654, "c": 4.357}, "sites": [["Sr", "1a", 0, 0, 0], ["La", "2c", "1/3", "2/3", 0], ["Ge", "6k", 0.3359, 0, 0.5]], "relaxed_in": "r²SCAN", "starting_structure": "a calculated one from the Alexandria database"}, "values": {"mean_charges_e": {"Sr": 1.38, "La": 1.49, "Ge": -0.73}, "mean_basin_volumes_Å3": {"Sr": 19.4, "La": 23.9, "Ge": 25.6}}, "ground_state": {"method": "r²SCAN", "program": "our DFT code", "energy_above_hull_meV_per_atom": 69, "magnetic_order": "none"}, "run_times": {"this_property": ["Our DFT code, r²SCAN single point with Bader charges (9 atoms, 588 k-points): 25 s on 4 vCPUs (AMD EPYC)."]}}